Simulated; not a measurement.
{"formula": "LiAsSe2", "space_group": "Cc", "property": "point defect", "of": {"defect": "interstitial H"}, "method": {"name": "r²SCAN supercell at one k-point, searched from several starting structures in PBEsol, corrected for its size, and set against HSE06's band edges", "program": "VASP 6.6.1, with our DFT code for the band edges and the permittivity, and pydefect 0.10.1 for the correction", "known_error": "Hydrogen's levels were 0.07 eV from measured ones on average in eight semiconductors; formation energies were 0.5 eV off for Schottky and Frenkel pairs, nearly all in halides, and a like calculation of neutral oxygen vacancies was 0.8 eV off."}, "notes": ["Charges from +1 to −1 were calculated, in a supercell of 48 atoms whose images lie 10.7 Å apart. There, at one mean-value k-point, away from Γ, VASP relaxed twelve defect structures with PBEsol, and then, with r²SCAN, the best at each charge that the defect held. A relaxation stops, often at its first step in the second functional, once it is predicted to gain under 4 meV more in the first or 8 meV in the second, and that gain is counted. One that runs out of steps may have up to 50 meV left. The size correction (after Kumagai and Oba) uses a static permittivity of 10.9 to 18.7 by axis.", "H₂ is taken as no richer than at 1000 K and 1 bar, and all else is at 0 K.", "Only its likeliest places were calculated, so a lower one may have been missed. Only the nearest neighbours are listed, so longer bonds may be left out."], "caution": "The crystal's structure or ground state is in some doubt; see the notes after the results.", "structure": {"cell": {"a": 12.48, "b": 5.612, "c": 5.637, "beta": 112.72}, "sites": [["Li", "4a", 0, 0.2323, 0], ["As", "4a", 0.2155, 0.283, 0.6711], ["Se", "4a", 0.0136, 0.2634, 0.5193], ["Se", "4a", 0.2574, 0.2869, 0.2768]], "relaxed_in": "r²SCAN", "starting_structure": "a measured one from the Crystallography Open Database"}, "values": {"host_band_gap_eV": 1.28, "stable_charges": [1, -1], "transition_levels": [{"charges": "+1/-1", "above_valence_band_eV": 0.92, "below_conduction_band_eV": 0.37}], "formation_energy_with_fermi_level_at_valence_band_top_eV": {"+1": 0.4, "0": 1.6, "-1": 2.23}, "formation_energy_with_fermi_level_in_mid_gap_eV": 1.04, "growth_for_these_energies": {"favours_the_defect": "most", "chemical_potentials_from_elements_at_0_K_eV": {"H": -0.71}, "in_equilibrium_with": ["H₂ gas at 1000 K and 1 bar"]}, "capture_of_a_carrier": {"charge_before": 0, "captures": "electron", "zero_phonon_line_eV": 0.65, "relaxation_energy_eV": 0.36, "mean_phonon_energy_meV": 57, "huang_rhys_factor": null, "classical_barrier_to_nonradiative_capture_eV": 0.06, "emission_peak_if_radiative_eV": null, "emission_width_at_300_K_eV": null}}, "ground_state": {"method": "r²SCAN", "program": "our DFT code", "energy_above_hull_meV_per_atom": 0, "magnetic_order": "none"}, "notes_on_the_results": {"notes": ["Aligned by the mean electrostatic potential, HSE06's valence-band top lies 0.21 eV below r²SCAN's, and its conduction-band bottom 0.15 eV above r²SCAN's, whose gap is 0.92 eV with the supercell's settings. Unless it is said below, a deep level stays put while those edges move, so its depth changes by that edge's shift.", "The level (+1/−1) takes more than one electron at once (negative U), and there the charge 0 lies 0.29 eV higher.", "At a charge of +1, it has 1 Se at 1.57 Å. At a charge of −1, it has 1 As at 1.60 Å.", "At a charge of 0 the defect can capture an electron from the conduction-band bottom, which frees 0.65 eV. The atoms then move, by 3.2 amu^½ Å in mass-weighted distance, and give 0.36 eV to phonons, so the emission peaks at 0.29 eV. Of that relaxation, 0.05 eV is the correction for the cell's size, mostly for the ions' polarisation beyond it. The motion and its forces are only those within the cell. By the forces that set off that motion, the phonons' mean energy is 57 meV, and so the Huang–Rhys factor is 6.4. That makes the band 0.34 eV wide at half its height in the cold, and 0.38 eV at 300 K. The two states' parabolas cross 0.06 eV up, which is the classical barrier to capture without light. Any error in HSE06's gap passes into these energies. This capture is at the level (0/−1), 0.63 eV above the valence-band top and 0.65 eV below the conduction-band bottom. That isn't among the levels above, since the state at a charge of 0 misses being stable by 0.29 eV where it comes nearest. In that state, with one unpaired electron and 54% of the atoms' spin on three As and one Se, it has 1 Se at 1.65 Å and 1 As at 1.82 Å. Stiff modes rule the phonons' mean energy, and far softer ones the atoms' motion, so that Huang–Rhys factor can't be trusted. By these energies so much of what the capture frees goes to phonons that it would hardly give light, so its peak and width are only for information. In our tests in GaN, this method's emission peaks were 0.15 to 0.9 eV too low.", "The remaining notes are on the crystal's structure and ground state.", "Learned potentials relaxed some other structures of this formula and put them higher, and DFT didn't calculate them, so one may still be lower.", "At its size, the gap in r²SCAN is typically 20 to 40% too narrow, by our tests, and can be under half the real one."]}, "run_times": {"this_property": ["Our DFT code, r²SCAN single point (8 atoms, 48 k-points): 11 s on 4 vCPUs (AMD EPYC).", "Our DFT code, HSE06 single point with band energies (8 atoms, 100 k-points, bands at 3 k-points): 2.2 min on 16 vCPUs (AMD EPYC).", "Our DFT code, r²SCAN single point with band energies (8 atoms, 5×5×5 k-mesh, bands at 4 k-points): 14 s on 4 vCPUs (AMD EPYC).", "Our DFT code, r²SCAN DFPT Γ-point phonons, permittivity and Born charges with their ground state (8 atoms, 128 k-points, 432-point k-mesh for the density and further k-points of its own for the field's response): 2.6 min on 16 vCPUs (AMD EPYC).", "pydefect, finite-size charge corrections, 14 runs: 2 to 4 s each on 4 vCPUs (AMD EPYC), summing to 52 s.", "Its runs, timed or not, include those on the perfect crystal, and any on an element, but not those behind its hull of competing phases."]}}